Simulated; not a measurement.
{"formula": "Ni12GaGe3", "space_group": "P4/mmm", "property": "relaxed structure and formation energy", "method": {"name": "r²SCAN", "program": "dft", "known_error": "On magnetic metals in our tests, it missed measured formation enthalpies by 0.08 eV per atom and volumes by 2% on average. Its competing phases and elements may have used any of our builds. Put on one zero, their energies agreed within 0.13 meV per atom in nine of ten, but about one magnetic run in fifty ended in another state."}, "notes": ["A learned potential took the relaxation's first steps, and DFT finished it. No distortion of lower symmetry was looked for, except any that an order of spins or orbitals brings, so the crystal may be unstable against one.", "The hull is built from a list of measured and predicted phases of these elements, in the same method. Most of those were relaxed by a learned potential and then loosely by DFT, which in a few left the potential's cell as it was.", "In our tests the cohesive energies of 22 transition metals missed by 0.4 eV per atom on average, and a compound carries its elements' errors in proportion.", "The states at the Fermi level are averaged over about 0.1 eV.", "A label such as Ni1 counts that element's sites, in the structure's order.", "The formation energy is relative to ferromagnetic fcc Ni, α-Ga and diamond Ge.", "Our list of phases has no other structure of this formula, so none was compared."], "caution": "Some of these results are doubtful; see the notes after them.", "values": {"formation_energy_eV_per_atom": -0.254, "energy_above_hull_meV_per_atom": 0, "cohesive_energy_eV_per_atom": 4.65, "band_gap_eV": 0.0, "states_at_fermi_level_per_eV_per_atom": 0.55, "unenhanced_sommerfeld_coefficient_mJ_per_K2_per_mol_of_atoms": 1.29, "density_g_per_cm3": 9.33, "volume_Å3_per_atom": 11.04, "magnetic_order": "ferromagnetic", "kind_of_order_is_decided_in_this_method": false, "net_moment_μB_per_formula_unit": 1.64, "dimensions_of_bonding": 3, "is_polar": false, "nearest_neighbours_Å": {"Ni–Ge": 2.48, "Ni–Ni": 2.49, "Ni–Ga": 2.5}, "neighbours": {"Ni1": "4 Ga at 2.50 Å and 8 Ni at 2.50 Å [cuboctahedron]", "Ni2, Ni3 and Ni5": "8 Ni at 2.49 to 2.50 Å and 4 Ge at 2.50 to 2.51 Å [cuboctahedron]", "Ni4": "2 Ge at 2.48 Å, 8 Ni at 2.50 Å and 2 Ga at 2.50 Å [cuboctahedron]", "Ga": "12 Ni at 2.50 Å [cuboctahedron]", "Ge1 and Ge2": "12 Ni at 2.48 to 2.51 Å [cuboctahedron]"}, "shortest_distances_of_other_pairs_Å": {"Ga–Ge": 3.52, "Ga–Ga": 3.53, "Ge–Ge": 3.53}, "lowest_mixture_of_other_formulas": [{"formula": "Ni15GaGe4", "space_group": "P4/mmm", "share_of_atoms": 0.625, "formation_energy_eV_per_atom": -0.252, "structure_is_from": "Alexandria"}, {"formula": "Ni9GaGe2", "space_group": "P4/mmm", "share_of_atoms": 0.375, "formation_energy_eV_per_atom": -0.257, "structure_is_from": "Alexandria"}], "energy_above_that_mixture_meV_per_atom": 0}, "structure": {"cell": {"a": 3.534, "c": 14.139}, "sites": [["Ni", "1a", 0, 0, 0], ["Ni", "1b", 0, 0, 0.5], ["Ni", "2g", 0, 0, 0.2509], ["Ni", "4i", 0, 0.5, 0.1256], ["Ni", "4i", 0, 0.5, 0.3751], ["Ga", "1c", 0.5, 0.5, 0], ["Ge", "1d", 0.5, 0.5, 0.5], ["Ge", "2h", 0.5, 0.5, 0.249]], "relaxed_in": "r²SCAN", "before_relaxation": {"source": "a calculated one from the Alexandria database", "space_group": "P4/mmm", "cell": {"a": 3.577, "c": 14.32}, "sites": [["Ni", "1a", 0, 0, 0], ["Ni", "1b", 0, 0, 0.5], ["Ni", "2g", 0, 0, 0.2511], ["Ni", "4i", 0, 0.5, 0.1258], ["Ni", "4i", 0, 0.5, 0.3751], ["Ga", "1c", 0.5, 0.5, 0], ["Ge", "1d", 0.5, 0.5, 0.5], ["Ge", "2h", 0.5, 0.5, 0.2486]]}}, "notes_on_the_results": {"notes": ["The relaxed crystal is itself among the listed phases, one from Alexandria.", "The magnetic order is undecided, since the lowest states are too close to rank with confidence. DFT often gives a metal weak moments that the real one lacks, so this one's may not be real."]}, "run_times": {"relaxation_and_ground_state": ["The learned potential PET-OMat, first guess at the structure, which DFT may not use (16 atoms): 6 s on 4 vCPUs (AMD EPYC).", "r²SCAN single point, 8 runs (16 atoms): from 11 s (196 k-points, light settings) to 42 s (196 k-points, spin-polarised, light settings) on 4 vCPUs (AMD EPYC), summing to 3.3 min.", "r²SCAN single point, 12 runs (spin-polarised): from 11 s (16 atoms, 196 k-points, light settings) to 1.9 min (32 atoms, 676 k-points) on 16 vCPUs, summing to 9.4 min.", "r²SCAN relaxation (16 atoms, 256 k-points, spin-polarised, 6 steps): 17 s on 16 vCPUs (AMD EPYC).", "r²SCAN single point, 2 runs (32 atoms, 100 k-points, spin-polarised, light settings): 2.4 to 2.8 min each on 16 vCPUs (AMD EPYC).", "r²SCAN single point with band energies (16 atoms, 1,352 k-points, bands at 141 k-points, spin-polarised): 45 s on 16 vCPUs (AMD EPYC).", "Together these used 4.4 vCPU-hours."]}}